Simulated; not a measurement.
{"formula": "RbYS2", "space_group": "R-3m", "property": "effective masses", "method": {"name": "r²SCAN+rVV10 without spin–orbit coupling or phonons, as the bare bands' conductivity masses, averaged over each edge's carriers at 300 K", "program": "The DFT code and BoltzTraP2 26.3.1", "known_error": "In our tests against HSE06 with spin–orbit coupling, r²SCAN's mean masses were 8% off for the electrons of 12 semiconductors and 13% off for the holes of nine, which were mostly too light."}, "notes": ["A carrier's mass is the harmonic mean over directions.", "The distance to the next band is the least at one k-point, among the states within 0.1 eV of the edge.", "Spin–orbit coupling splits a degenerate valence top, and can make the holes' density-of-states mass lighter.", "Coordinates of k are in the reciprocal axes of the conventional cell.", "The remaining notes are on the crystal's structure and ground state.", "The gap in r²SCAN+rVV10 is typically 20 to 30% too narrow, by our tests."], "structure": {"cell": {"a": 4.046, "c": 22.828}, "sites": [["Rb", "3a", 0, 0, 0], ["Y", "3b", 0, 0, 0.5], ["S", "6c", 0, 0, 0.2313]], "relaxed_in": "r²SCAN+rVV10", "starting_structure": "a measured one from the Crystallography Open Database"}, "values": {"electron_mass_mₑ": 0.56, "electron_masses_by_direction_mₑ": {"in the ab plane": 0.51, "along c": 0.69}, "electron_density_of_states_mass_mₑ": 1.4, "effective_density_of_conduction_states_at_300_K_per_cm3": 4.1e+19, "conduction_bottom_at": "zone-boundary point k = (0, 0.5, 1)", "distance_to_the_next_conduction_band_eV": 2.54, "hole_mass_mₑ": 0.9, "hole_masses_by_direction_mₑ": {"in the ab plane": 0.64, "along c": 4.4}, "hole_density_of_states_mass_mₑ": 1.8, "effective_density_of_valence_states_at_300_K_per_cm3": 6.2e+19, "valence_top_at": "Γ", "distance_to_the_next_valence_band_eV": 0.0}, "ground_state": {"method": "r²SCAN+rVV10", "program": "dft", "energy_above_hull_meV_per_atom": 0, "magnetic_order": "none"}, "notes_on_the_results": {"notes": ["Two bands meet at the valence top."]}, "run_times": {"this_property": ["r²SCAN+rVV10 single point with band energies, 6 runs (4 atoms, 100 k-points): from 6 s (bands at 58 k-points) to 10 s (bands at 320 k-points) on 4 vCPUs (AMD EPYC), summing to 48 s.", "BoltzTraP2, band interpolation and Boltzmann transport (4 atoms, 4 bands, 614 irreducible k-points): 35 s on 4 vCPUs (Intel Xeon).", "Together these used 5.5 vCPU-minutes."]}}